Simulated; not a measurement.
{"formula": "Zn(O2)F2", "space_group": "P2/c", "property": "magnetic ground state among collinear orders", "method": {"name": "r²SCAN+rVV10", "program": "our DFT code", "known_error": "On insulators without a U in our tests, it told rightly whether a magnet has a net moment or is an antiferromagnet in 124 of 135, missed measured ordered moments by 0.4 μB on average, and gave an order to 9 of 22 that really have none. Its competing phases and elements may have used any of our builds. Put on one zero, their energies agreed within 0.13 meV per atom in nine of ten, but about one magnetic run in fifty ended in another state."}, "notes": ["The moments are spins alone, and a site's is that within a sphere whose radius is about 0.4 of its atom's shortest bond.", "Where the moments lie on non-metals, the gap in r²SCAN+rVV10 can be far narrower than a hybrid functional's."], "caution": "Some of these results are doubtful; see the notes after them.", "structure": {"cell": {"a": 8.045, "b": 3.092, "c": 5.378, "beta": 90.67}, "sites": [["Zn", "2e", 0, 0.2492, 0.25], ["O", "4g", 0.425, 0.1895, 0.248], ["F", "4g", 0.121, 0.2509, 0.9189]], "relaxed_in": "r²SCAN+rVV10", "starting_structure": "a calculated one from the Alexandria database"}, "values": {"magnetic_order": "antiferromagnetic", "kind_of_order_is_decided_in_this_method": true, "net_moment_μB_per_formula_unit": 0.0, "site_moments_μB": {"O": [0.56, -0.56]}, "list_of_orders": [{"order": "the ground state's order (spins opposed in 2/3 of the O–O pairs at 3.12 Å, 1/3 at 5.41 Å and all at 6.74 Å)", "energy_meV_per_magnetic_atom": -24}, {"order": "spins opposed in 2/3 of the O–O pairs at 3.12 Å, 2/3 at 5.41 Å and all at 6.74 Å", "energy_meV_per_magnetic_atom": -24}, {"order": "spins opposed in 2/3 of the O–O pairs at 3.12 Å, 2/3 at 5.41 Å and none at 6.74 Å", "energy_meV_per_magnetic_atom": -24}, {"order": "spins opposed in 1/3 of the O–O pairs at 3.12 Å, 2/3 at 5.41 Å and none at 6.74 Å", "energy_meV_per_magnetic_atom": -12.1}, {"order": "parallel spins", "energy_meV_per_magnetic_atom": 0}]}, "ground_state": {"method": "r²SCAN+rVV10", "program": "our DFT code", "energy_above_hull_meV_per_atom": 60}, "repeats": [{"of": "relaxation and ground state", "report": ["VASP relaxed Zn(O₂)F₂ again in r²SCAN+rVV10, from our DFT code's structure but with its own starting spins, with VASP's own PAW files and energies of the elements. Our DFT code's values are in brackets.", "It has space group P2/c, with a = 8.036 Å (8.045 Å), b = 3.094 Å (3.092 Å), c = 5.386 Å (5.378 Å), β = 90.87° (90.67°), and no atom shifted by more than 0.005 Å within the cell.", "Formation energy: −1.540 eV per atom (−1.539).", "Volume: 13.39 Å³ per atom (13.37).", "Gap: 2.97 eV (2.92).", "Net moment: 0.00 μB per formula unit (0.00).", "Largest site moment: 0.57 μB (0.56).", "Magnetism: antiferromagnetic, with no net moment. Spins are parallel out to 1.21 Å, and opposed in all of the O–O pairs at 2.94 Å and in all at 3.09 Å. The moments within atomic spheres, whose radii are about 0.4 of each atom's shortest bond and so grow with it, are O ±0.57 μB.", "This is the lowest state found from 19 collinear starts. On one structure close to the final one, rougher runs with fewer k-points give the states these energies in meV per O, by the share of O–O pairs that are opposed: all at 2.94 Å, all at 3.09 Å and none at 6.83 Å, −37; this order (all at 2.94 Å, all at 3.09 Å and all at 6.83 Å), −37; all at 2.94 Å, none at 3.09 Å and none at 6.83 Å, −29; half at 2.94 Å, all at 3.09 Å and all at 6.83 Å, −24; parallel, 0. With each relaxed and with the full k-points, this state lies 18.0 meV per O below parallel spins. The order that is lowest in the list has no final run to set against this one, so the pattern of the opposed spins is in doubt. The list leaves out further states, from −19.2 up."], "run_times": {"this_calculation": ["VASP, r²SCAN+rVV10 single point, 7 runs (20 atoms, 24 k-points, light settings): from 3.6 min to 12 min (spin-polarised) on 4 vCPUs, summing to 59 min.", "VASP, r²SCAN+rVV10 single point, 16 runs (spin-polarised, light settings): from 4.2 min (20 atoms, 60 k-points) to 60 min (40 atoms, 12 k-points) on 16 vCPUs, summing to 3.6 h.", "The learned potential PET-OMat, finite-difference Hessian to precondition DFT's relaxation, 8 runs: from 8 s (20 atoms) to 16 s (40 atoms) on 4 vCPUs, summing to 91 s.", "VASP, r²SCAN+rVV10 relaxation, 4 runs (20 atoms, spin-polarised): from 17 min (24 k-points, 3 steps) to 2.0 h (24 k-points, 25 steps) on 16 vCPUs (AMD EPYC), summing to 3.8 h.", "VASP, r²SCAN+rVV10 relaxation, 4 runs (spin-polarised): from 20 min (20 atoms, 90 k-points, 3 steps) to 79 min (40 atoms, 45 k-points, 3 steps) on 32 vCPUs, summing to 3.5 h.", "VASP, r²SCAN+rVV10 single point with band energies (20 atoms, 90 k-points, bands at 118 k-points, spin-polarised): 21 min on 16 vCPUs (AMD EPYC).", "Together these used 240 vCPU-hours."]}}], "notes_on_the_results": {"notes": ["By their coarse meshes of k-points, the list's energies can be several meV off.", "The crystal's relaxation began in space group P-3m1 with 5 atoms in the primitive cell, and didn't keep that symmetry.", "Spins are parallel out to 1.21 Å, and opposed in all of the O–O pairs at 2.93 Å and in all at 3.09 Å.", "This is the lowest state found from seven collinear starts. The list's distances and energies, per O, are from rougher runs with fewer k-points, on the structure relaxed from parallel spins. With the two compared states relaxed and with the full k-points, this state lies 29 meV per O below parallel spins. The list leaves out further states, from 0.0 up.", "By our own fit to the orders' energies, the couplings compete. So a non-collinear order, which this search leaves out, may be lower on the undistorted crystal, although this order's distortion can make up for that."]}}